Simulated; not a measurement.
{"formula": "NbS2Cl2", "space_group": "C2/m", "property": "relaxed structure and ground state", "method": {"name": "RPBE", "program": "dft", "in_general": "The crystal is relaxed with density functional theory in a plane-wave PAW code, using RPBE, a GGA functional, with spin. DFT starts from a learned potential's guess (PET-MAD or PET-OMat) where that lies near the starting structure, and from the starting structure too where the guess goes far. A few collinear magnetic orders are tried wherever a moment survives, and the relaxation keeps the starting symmetry unless such an order lowers it. All this is at 0 K, for perfectly ordered crystals, without zero-point energy, spin–orbit coupling, a Hubbard U or long-range dispersion forces."}, "caution": "Some of these results are doubtful; see the notes after them.", "structure": {"cell": {"a": 6.508, "b": 11.308, "c": 8.659, "beta": 112.25}, "sites": [["Nb", "4g", 0, 0.1289, 0], ["S", "4i", 0.1499, 0, 0.2549], ["S", "4i", 0.3355, 0, 0.1122], ["Cl", "8j", 0.2133, 0.2075, 0.8189]], "relaxed_in": "RPBE", "starting_structure": "a measured one from the Crystallography Open Database", "before_relaxation": {"space_group": "C2/m", "cell": {"a": 6.278, "b": 11.091, "c": 6.693, "beta": 111.06}, "sites": [["Nb", "4g", 0, 0.1295, 0], ["S", "4i", 0.1468, 0, 0.3242], ["S", "4i", 0.3441, 0, 0.1477], ["Cl", "8j", 0.2214, 0.2077, 0.7653]]}}, "values": {"volume_Å3_per_atom": 29.49, "density_g_per_cm3": 2.57, "formation_energy_eV_per_atom": -0.981, "band_gap_eV": 1.62, "least_direct_gap_eV": 1.62, "magnetic_order": "none"}, "measured": ["Measured at an unlisted temperature: a = 6.278 Å, b = 11.091 Å, c = 6.693 Å and β = 111.06° (Rijnsdorp et al., Journal of Solid State Chemistry 30, 365, 1979; COD 1522781). The relaxed volume is 35.6% larger. In the measured cell, the relaxed fractional coordinates put every atom within 0.48 Å of its measured place."], "notes_on_the_results": {"notes": ["Relaxed NbS₂Cl₂: space group C2/m, 10 atoms in the primitive cell, 29.49 Å³ per atom, 2.57 g/cm³", "Neighbours: Nb has 4 S (2 at 2.50 and 2 at 2.51 Å), 4 Cl (2 at 2.61 and 2 at 2.67 Å) and 1 Nb at 2.91 Å. S1 has 1 S at 2.03 Å and 2 Nb at 2.51 Å. S2 has 1 S at 2.03 Å and 2 Nb at 2.50 Å. Cl has 2 Nb at 2.61 and 2.67 Å (107° apart).", "The strongest bonds, judged by their lengths, form layers, and the shortest contact between those is S–S at 4.91 Å.", "DFT ends in this structure from a learned potential's guess, which lay near the starting structure.", "Formation energy: −0.981 eV per atom, from bcc Nb (space group Im-3m), orthorhombic S₈ (space group Fddd) and Cl₂ molecules.", "Magnetism: no moments survive from a start with parallel spins.", "Band gap (RPBE): 1.62 eV, direct, at the zone-boundary point k = (0, 1, 0.5). Here k is in the reciprocal axes of the conventional cell."], "on_the_method": {"caveats": ["Its layers, chains or molecules are all but unbound in this functional, so its volume probably depends on where the relaxation stopped."]}}, "run_times": {"this_calculation": ["RPBE single point (10 atoms, 45 k-points, spin-polarised): 9 s on 4 vCPUs (AMD EPYC).", "RPBE relaxation, 2 runs (10 atoms): 8 s (40 k-points, 2 steps) and 26 s (45 k-points, 14 steps) on 4 vCPUs (AMD EPYC).", "RPBE relaxation (10 atoms, 180 k-points, 2 steps): 8 s on 16 vCPUs (AMD EPYC).", "RPBE single point with band energies, 2 runs (10 atoms, 40 k-points): 6 s (bands at 5 k-points) and 22 s (bands at 65 k-points) on 4 vCPUs (AMD EPYC).", "Together these used 6.9 vCPU-minutes."]}}